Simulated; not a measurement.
{"series": "Scattering at Al3Li(111), with adsorbed oxygen", "what_changes": "its amount", "about": "These values are gathered from the members' own records, and the series may have further members that aren't given here. A pair of members is compared in the methods that have both. The methods disagree on it if two put it in opposite orders, each by more than any stated margin, and it's otherwise too close to tell if one is within that margin. Signs are counted likewise. A percentage is null where the mean size is within the margin. Agreement between methods doesn't show that they're right.", "quantities": [{"quantity": "drift_lost", "methods_and_checks": ["Plane-wave PAW DFT in the DFT code gave the probabilities with which the face reflects each Bloch state at the Fermi level of a half-infinite crystal into each other one. Boltzmann's equation then gave what that costs a current along the face, with the crystal's own band velocities and one mean free path for all states. Nothing is fitted. Structures were relaxed in r²SCAN (with rVV10 under a sheet), in cells about 1 nm wide, but for steps and ordered layers. A learned potential first relaxed any defects and roughness, and annealed or melted any cover that was laid at random, which may have ordered. All methods share those structures. Faces and their endings were chosen by their geometry, and not by their energies. drift_lost is 0 for a face that keeps every electron's velocity along it, and 1 for a diffuse one, and it passes 1 where electrons are turned back. One minus it is the specularity that gives a thick film the same resistivity under Fuchs' boundary condition on this crystal's own Fermi surface. That isn't the one that the free-electron formula would fit, nor the share that keeps its wavevector. The added resistivity times the thickness is for one such face on a film that is much thicker than the mean free path, and doesn't depend on that path. Both are means over the current's directions in the face, unless one is named. A point defect's cross-section is the rise in drift_lost over the flat bare face's, times the area for each defect. The atoms are frozen. Left out are roughness on scales beyond the cell, any conduction by surface states or by a covering layer itself, collisions while an electron lingers at the face, and a thin film's own quantised bands. This method missed its lab check. The main method differed from 14 measured rises in resistivity of thin single-crystal films, of 6 elemental metals, by a factor of 1.8 on average (all too low), with a guessed roughness or cover and the other face diffuse. In the one magnet it was over fourfold too low. It differed from 12 measured effects of covering or roughening a face by a factor of 2.0 on average, and on differences between one metal's covers did hardly better than predicting none. Nearly all of those measurements are from one laboratory. No compound has a firm check. Earlier calculations of scattering at faces missed too. For adsorbates in eight small cells, a cutoff of 570 eV, a thicker slab and a denser self-consistent mesh each moved drift_lost by at most 1.5%, four times the summed k-points by at most 3% (but one bare face's by 7%), and a deeper and finer relaxation by at most 6%. Cells 1.5 times as wide moved it by at most 3% for four rough faces and by +13% for an oxidised one, and raised four lone adsorbates' cross-sections by 0 to 23%. A smearing of 0.2 eV can itself change a face's reflections. Quantum wave packets, in tight-binding models fitted to DFT, were run on wide unrelaxed films 4 to 10 nm thick, with a lifetime of 15 fs. Their rise over the bulk's resistivity was the following multiple of this model's for the same finite film: 1.07 to 1.4 for rough Cu(111) and Cu(100), 1.4 to 1.6 for rough Rh(111), 1.6 to 2.4 for rough Mo(100), 0.8 to 0.9 for flat Cu(111), 1.2 to 1.3 for flat Rh(111), and 1.6 to 1.9 for flat Mo(100). On flat Cu(100) they gave a rise of 2 to 4%, where this model gives under 0.5%."], "members": [{"member": "flat and bare", "r²SCAN": 0.685, "PBEsol": 0.685, "LAK": 0.683}, {"member": "one adsorbed O in the cell", "note": "It has one in each 111 Å².", "r²SCAN": 0.685, "PBEsol": 0.69, "LAK": 0.687}, {"member": "about 8 O atoms on each nm², laid at random and annealed", "r²SCAN": 0.879, "PBEsol": 0.896, "LAK": 0.876}, {"member": "about 16 O atoms on each nm², laid at random and annealed", "note": "Its two samples' drift_lost differs by 0.10.", "r²SCAN": 0.897, "PBEsol": 0.911, "LAK": 0.897}], "agreement": {"margin": 0.02, "all methods": {"on_each_member's_sign": {"agree": 4, "disagree": 0}, "on_each_pair's_order": {"agree": 4, "disagree": 0, "too_close_to_tell": 2}}, "PBEsol against r²SCAN": {"on_each_member's_sign": {"agree": 4, "disagree": 0}, "on_each_pair's_order": {"agree": 4, "disagree": 0, "too_close_to_tell": 2}, "mean_difference": 0.009, "mean_absolute_difference_as_percent_of_the_mean_size": 1.1, "mean_absolute_difference_in_changes_between_members_as_percent_of_their_mean_size": 7.2}, "LAK against r²SCAN": {"on_each_member's_sign": {"agree": 4, "disagree": 0}, "on_each_pair's_order": {"agree": 4, "disagree": 0, "too_close_to_tell": 2}, "mean_difference": -0.00075, "mean_absolute_difference_as_percent_of_the_mean_size": 0.2, "mean_absolute_difference_in_changes_between_members_as_percent_of_their_mean_size": 2.0}}}]}